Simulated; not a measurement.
{"series": "decomposition of an adsorbed fragment, as the site changes (reaction: BH* → B* + H*; crystal: Si; face: (001)-2×1; cover of the other sites: none)", "what_changes": "the site", "about": "These values are gathered from the members' own records, and the series may have further members that aren't given here. A pair of members is compared in the methods that have both. The methods disagree on it if two put it in opposite orders, each by more than any stated margin, and it's otherwise too close to tell if one is within that margin. Signs are counted likewise. A percentage is null where the mean size is within the margin. Agreement between methods doesn't show that they're right.", "quantities": [{"quantity": "the barrier from the lowest earlier minimum on the surface to the saddle, in eV", "methods_and_checks": ["Plane-wave PAW DFT on slabs in the DFT code, with no zero-point terms. A learned potential proposed the structures, r²SCAN+rVV10 converged them, and any other method is a single point on those. This sort of step missed our check against measurements. Against a barrier that we estimated from the measured lifetime of SiH₃ on Si(001) and an assumed prefactor, with zero-point terms added and the lowest of our mechanisms, r²SCAN+rVV10 was 0.34 eV too low (36% of its size). On the same structures the error was 0.34 eV (37%) in HSE06-D3(BJ), 0.53 eV (56%) in rev-vdW-DF2, 0.40 eV (43%) in RPBE. RPBE has no dispersion term, so can put a state that dispersion binds, as it does a large adsorbed molecule, far too high. The methods' agreement is therefore also counted without it."], "members": [{"member": "bridging neighbouring atoms of two dimers in one row (Si and Si)", "note": "Its own record lists a doubt. The program warned of one of its states in HSE06-D3(BJ).", "r²SCAN+rVV10": 2.03, "HSE06-D3(BJ)": 2.21, "rev-vdW-DF2": 1.89, "RPBE": 1.88}, {"member": "bridging the two atoms of one dimer (Si and Si)", "note": "Its own record lists a doubt.", "r²SCAN+rVV10": 1.71, "HSE06-D3(BJ)": 1.84, "rev-vdW-DF2": 1.63, "RPBE": 1.68}], "agreement": {"margin": 0.03, "all methods but RPBE": {"on_each_member's_sign": {"agree": 2, "disagree": 0}, "on_each_pair's_order": {"agree": 1, "disagree": 0}}, "all methods": {"on_each_member's_sign": {"agree": 2, "disagree": 0}, "on_each_pair's_order": {"agree": 1, "disagree": 0}}, "HSE06-D3(BJ) against r²SCAN+rVV10": {"on_each_member's_sign": {"agree": 2, "disagree": 0}, "on_each_pair's_order": {"agree": 1, "disagree": 0}, "mean_difference": 0.155, "mean_absolute_difference_as_percent_of_the_mean_size": 8.3, "mean_absolute_difference_in_changes_between_members_as_percent_of_their_mean_size": 15.6}, "rev-vdW-DF2 against r²SCAN+rVV10": {"on_each_member's_sign": {"agree": 2, "disagree": 0}, "on_each_pair's_order": {"agree": 1, "disagree": 0}, "mean_difference": -0.11, "mean_absolute_difference_as_percent_of_the_mean_size": 5.9, "mean_absolute_difference_in_changes_between_members_as_percent_of_their_mean_size": 18.7}, "RPBE against r²SCAN+rVV10": {"on_each_member's_sign": {"agree": 2, "disagree": 0}, "on_each_pair's_order": {"agree": 1, "disagree": 0}, "mean_difference": -0.09, "mean_absolute_difference_as_percent_of_the_mean_size": 4.8, "mean_absolute_difference_in_changes_between_members_as_percent_of_their_mean_size": 37.5}}}, {"quantity": "the largest rise on the whole way from the reactants to the products, any desorption included, in eV", "methods_and_checks": ["Plane-wave PAW DFT on slabs in the DFT code, with no zero-point terms. A learned potential proposed the structures, r²SCAN+rVV10 converged them, and any other method is a single point on those. This sort of step missed our check against measurements. Against a barrier that we estimated from the measured lifetime of SiH₃ on Si(001) and an assumed prefactor, with zero-point terms added and the lowest of our mechanisms, r²SCAN+rVV10 was 0.34 eV too low (36% of its size). On the same structures the error was 0.34 eV (37%) in HSE06-D3(BJ), 0.53 eV (56%) in rev-vdW-DF2, 0.40 eV (43%) in RPBE. RPBE has no dispersion term, so can put a state that dispersion binds, as it does a large adsorbed molecule, far too high. The methods' agreement is therefore also counted without it."], "members": [{"member": "bridging neighbouring atoms of two dimers in one row (Si and Si)", "note": "Its own record lists a doubt. The program warned of one of its states in HSE06-D3(BJ).", "r²SCAN+rVV10": 2.03, "HSE06-D3(BJ)": 2.21, "rev-vdW-DF2": 1.89, "RPBE": 1.88}, {"member": "bridging the two atoms of one dimer (Si and Si)", "note": "Its own record lists a doubt.", "r²SCAN+rVV10": 1.71, "HSE06-D3(BJ)": 1.84, "rev-vdW-DF2": 1.63, "RPBE": 1.68}], "agreement": {"margin": 0.03, "all methods but RPBE": {"on_each_member's_sign": {"agree": 2, "disagree": 0}, "on_each_pair's_order": {"agree": 1, "disagree": 0}}, "all methods": {"on_each_member's_sign": {"agree": 2, "disagree": 0}, "on_each_pair's_order": {"agree": 1, "disagree": 0}}, "HSE06-D3(BJ) against r²SCAN+rVV10": {"on_each_member's_sign": {"agree": 2, "disagree": 0}, "on_each_pair's_order": {"agree": 1, "disagree": 0}, "mean_difference": 0.155, "mean_absolute_difference_as_percent_of_the_mean_size": 8.3, "mean_absolute_difference_in_changes_between_members_as_percent_of_their_mean_size": 15.6}, "rev-vdW-DF2 against r²SCAN+rVV10": {"on_each_member's_sign": {"agree": 2, "disagree": 0}, "on_each_pair's_order": {"agree": 1, "disagree": 0}, "mean_difference": -0.11, "mean_absolute_difference_as_percent_of_the_mean_size": 5.9, "mean_absolute_difference_in_changes_between_members_as_percent_of_their_mean_size": 18.7}, "RPBE against r²SCAN+rVV10": {"on_each_member's_sign": {"agree": 2, "disagree": 0}, "on_each_pair's_order": {"agree": 1, "disagree": 0}, "mean_difference": -0.09, "mean_absolute_difference_as_percent_of_the_mean_size": 4.8, "mean_absolute_difference_in_changes_between_members_as_percent_of_their_mean_size": 37.5}}}, {"quantity": "the reaction energy, in eV", "methods_and_checks": ["Plane-wave PAW DFT on slabs in the DFT code, with no zero-point terms. A learned potential proposed the structures, r²SCAN+rVV10 converged them, and any other method is a single point on those. This sort of step missed our check against measurements. Against a barrier that we estimated from the measured lifetime of SiH₃ on Si(001) and an assumed prefactor, with zero-point terms added and the lowest of our mechanisms, r²SCAN+rVV10 was 0.34 eV too low (36% of its size). On the same structures the error was 0.34 eV (37%) in HSE06-D3(BJ), 0.53 eV (56%) in rev-vdW-DF2, 0.40 eV (43%) in RPBE. RPBE has no dispersion term, so can put a state that dispersion binds, as it does a large adsorbed molecule, far too high. The methods' agreement is therefore also counted without it."], "members": [{"member": "bridging neighbouring atoms of two dimers in one row (Si and Si)", "note": "Its own record lists a doubt. The program warned of one of its states in rev-vdW-DF2 and RPBE.", "r²SCAN+rVV10": 0.45, "HSE06-D3(BJ)": 0.61, "rev-vdW-DF2": 0.53, "RPBE": 0.5}, {"member": "bridging the two atoms of one dimer (Si and Si)", "note": "Its own record lists a doubt.", "r²SCAN+rVV10": 0.07, "HSE06-D3(BJ)": 0.02, "rev-vdW-DF2": 0.18, "RPBE": 0.26}], "agreement": {"margin": 0.03, "all methods but RPBE": {"on_each_member's_sign": {"agree": 1, "disagree": 0, "too_close_to_tell": 1}, "on_each_pair's_order": {"agree": 1, "disagree": 0}}, "all methods": {"on_each_member's_sign": {"agree": 1, "disagree": 0, "too_close_to_tell": 1}, "on_each_pair's_order": {"agree": 1, "disagree": 0}}, "HSE06-D3(BJ) against r²SCAN+rVV10": {"on_each_member's_sign": {"agree": 1, "disagree": 0, "too_close_to_tell": 1}, "on_each_pair's_order": {"agree": 1, "disagree": 0}, "mean_difference": 0.055, "mean_absolute_difference_as_percent_of_the_mean_size": 40.4, "mean_absolute_difference_in_changes_between_members_as_percent_of_their_mean_size": 55.3}, "rev-vdW-DF2 against r²SCAN+rVV10": {"on_each_member's_sign": {"agree": 2, "disagree": 0}, "on_each_pair's_order": {"agree": 1, "disagree": 0}, "mean_difference": 0.095, "mean_absolute_difference_as_percent_of_the_mean_size": 36.5, "mean_absolute_difference_in_changes_between_members_as_percent_of_their_mean_size": 7.9}, "RPBE against r²SCAN+rVV10": {"on_each_member's_sign": {"agree": 2, "disagree": 0}, "on_each_pair's_order": {"agree": 1, "disagree": 0}, "mean_difference": 0.12, "mean_absolute_difference_as_percent_of_the_mean_size": 46.2, "mean_absolute_difference_in_changes_between_members_as_percent_of_their_mean_size": 36.8}}}]}